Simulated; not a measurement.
{"formula": "Sc3RuGa3Si2", "space_group": "P-62m", "property": "Mössbauer parameters", "of": {"nucleus": "99Ru"}, "method": {"name": "r²SCAN", "program": "dft", "known_error": "In our tests its isomer shifts missed 11 measured ones by 0.06 mm/s on average, of a range of 1.9."}, "notes": ["The parameters are for atoms at rest. Velocities are for the γ ray of 89.4 keV. The coupling is eQVzz, for the excited level's tabulated quadrupole moment Q of +231 mb (Stone, IAEA, INDC(NDS)-0833, 2021).", "The isomer shift is against Ru metal, from the density at the nucleus by a straight line that is fitted to the measured shifts of 11 sites. Four of those are complex ions, which we calculated in salts of our own choice. We haven't compared this nucleus's calculated couplings with measured ones."], "structure": {"cell": {"a": 6.565, "c": 4.072}, "sites": [["Sc", "3f", 0.421, 0, 0], ["Ru", "1a", 0, 0, 0], ["Ga", "3g", 0.7582, 0, 0.5], ["Si", "2d", "1/3", "2/3", 0.5]], "relaxed_in": "r²SCAN", "starting_structure": "a calculated one from the Alexandria database"}, "values": {"sites": {"Ru": {"isomer_shift_mm_per_s": -0.33, "quadrupole_coupling_mm_per_s": 0.25, "Vzz_1e21_V_per_m2": 3.28, "asymmetry": 0, "Vzz_axis": "along c"}}}, "ground_state": {"method": "r²SCAN", "program": "dft", "energy_above_hull_meV_per_atom": 36, "magnetic_order": "none"}, "notes_on_the_results": {"notes": ["By Löwdin's projections, Ru's d orbitals hold 7.57 electrons, and dxy + dx²−y² − (dxz + dyz)/2 − dz² is +0.15, with z along the axis of Vzz. These counts move charge from anions to cations, so they compare only between sites with like neighbours, and to about 0.03 electron. A positive imbalance makes Vzz more positive, but uneven p orbitals, which aren't counted, often outweigh it."]}, "run_times": {"this_property": ["r²SCAN single point with electric field gradients (9 atoms, 3,380 k-points): 38 s on 16 vCPUs (Intel Xeon).", "r²SCAN single point with electric field gradients (9 atoms, 1,600 k-points): 59 s on 4 vCPUs (Intel Xeon).", "r²SCAN single point (9 atoms, 768 k-points): 77 s on 4 vCPUs (Intel Xeon).", "Together these used 19 vCPU-minutes."]}}